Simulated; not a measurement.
{"formula": "Gd2CCl2", "space_group": "P-3m1", "property": "lattice thermal conductivity", "of": {"temperature_K": 300}, "method": {"name": "the phonons' Boltzmann equation with three-phonon, four-phonon and isotope scattering but none by spins, and wave-like tunnelling between branches, on forces from r²SCAN+rVV10", "program": "The DFT code, phono3py 4.13 and FourPhonon 1.3, with our own scripts for the force constants", "known_error": "In our test of r²SCAN+rVV10 near 300 K on 14 crystals of layers or chains, and none of molecules, it was typically a factor of 1.4 from the measured value, and mostly too high. None of those was a metal or a magnet, or held hydrogen."}, "notes": ["The conductivity is a mean over directions, for the perfect lattice as it is at 0 K, whether or not that survives to this temperature.", "The force constants were fitted to the forces in 68 randomly displaced supercells, with Born charges found by perturbation theory with PBEsol, on the crystal as relaxed in that.", "Across weak bonds the value is the least sure: in three layered crystals, other random supercells moved it by 11 to 24%, and the ratio of the best direction to the worst by up to 37%.", "The strongest bonds set the cubic forces' share, which says little of a loosely held atom.", "The carriers' medians are weighted by the heat that each mode carries, and that of the free path needn't be the product of the other two. These medians follow whichever modes still carry the heat, so more scattering can raise them.", "The carriers' speed along a direction is only its part that way, and the figures that name no direction are of the mean.", "Branches are counted from the lowest at each wavevector.", "The phonons' mesh has 2,527 wavevectors, and a listed mode's share of the heat is that of all its equivalent wavevectors together. The modes nearest Γ also stand for the longer waves that the mesh misses, so their shares, and those of the lowest frequencies, depend on the mesh.", "Tunnelling between branches is in the conductivity, and is left out of the shares of the heat and of the medians.", "The grains' walls are taken to scatter every phonon. The values by axis within one grain include tunnelling.", "The heat capacity and the diffusivity too are the vibrations' alone.", "Wavevectors q are in the reciprocal axes of the conventional cell.", "The remaining notes are on the crystal's structure and ground state.", "r²SCAN+rVV10 can choose the wrong magnetic order, or give one to a crystal that really has none."], "caution": "The crystal's structure or ground state is in some doubt; see the notes after the results.", "structure": {"cell": {"a": 3.751, "c": 9.214}, "sites": [["Gd", "2d", "1/3", "2/3", 0.1486], ["C", "1a", 0, 0, 0], ["Cl", "2d", "1/3", "2/3", 0.6617]], "relaxed_in": "r²SCAN+rVV10", "starting_structure": "a measured one from the Crystallography Open Database"}, "values": {"conductivity_W_per_m_K": 6.0, "conductivity_by_axis_W_per_m_K": {"a": 8.3, "b": 8.3, "c": 1.4}, "isotopically_pure_conductivity_W_per_m_K": 6.1, "conductivity_in_100_nm_grains_W_per_m_K": 3.9, "conductivity_by_axis_within_one_100_nm_grain_W_per_m_K": {"a": 5.6, "b": 5.6, "c": 0.54}, "frequency_below_which_heat_is_carried_in_100_nm_grains_cm-1": {"50%": 69, "90%": 178}, "percent_of_heat_by_the_lowest_three_branches_in_100_nm_grains": 66, "lattice_thermal_diffusivity_mm2_per_s": 3.6, "isochoric_heat_capacity_MJ_per_m3_K": 1.68, "heat_carriers": {"median_free_path_nm": 43, "median_speed_km_per_s": 2.3, "median_lifetime_ps": 13, "percent_of_heat_capacity_that_carries_half_the_heat": 1.6}, "heat_carriers_along_the_best_direction": {"median_speed_km_per_s": 2.0, "median_lifetime_ps": 12, "percent_of_heat_capacity_that_carries_half_the_heat": 1.3}, "heat_carriers_along_the_worst_direction": {"median_speed_km_per_s": 1.9, "median_lifetime_ps": 120, "percent_of_heat_capacity_that_carries_half_the_heat": 0.03}, "frequency_below_which_heat_is_carried_cm-1": {"50%": 50, "90%": 159}, "percent_of_heat_by_frequency_cm-1": {"0 to 25": 16, "25 to 50": 36, "50 to 75": 16, "75 to 100": 10, "100 to 125": 8, "125 to 150": 2, "150 to 175": 4, "175 to 200": 2, "200 to 225": 0, "225 to 250": 0, "over 250": 5}, "percent_of_heat_by_branch": {"1": 23, "2": 19, "3": 34, "4": 6, "5": 4, "6": 2, "7 to 15": 11}, "modes_that_carry_the_most_heat": [{"branch": 3, "at": "q = (1/19, 0, 0)", "equivalent_wavevectors": 6, "frequency_cm-1": 25, "speed_km_per_s": 4.6, "lifetime_ps": 64, "percent_of_heat": 3.9}, {"branch": 3, "at": "q = (1/19, 0, 1/7)", "equivalent_wavevectors": 6, "frequency_cm-1": 27, "speed_km_per_s": 4.4, "lifetime_ps": 64, "percent_of_heat": 3.1}, {"branch": 3, "at": "q = (0, 1/19, 1/7)", "equivalent_wavevectors": 6, "frequency_cm-1": 26, "speed_km_per_s": 4.4, "lifetime_ps": 55, "percent_of_heat": 2.6}, {"branch": 3, "at": "q = (0, 0, 1/7)", "equivalent_wavevectors": 2, "frequency_cm-1": 13, "speed_km_per_s": 2.4, "lifetime_ps": 370, "percent_of_heat": 2.2}, {"branch": 3, "at": "q = (1/19, 1/19, 1/7)", "equivalent_wavevectors": 12, "frequency_cm-1": 44, "speed_km_per_s": 4.3, "lifetime_ps": 28, "percent_of_heat": 2.1}, {"branch": 1, "at": "q = (0, 1/19, 1/7)", "equivalent_wavevectors": 6, "frequency_cm-1": 13, "speed_km_per_s": 2.0, "lifetime_ps": 180, "percent_of_heat": 1.7}, {"branch": 2, "at": "q = (1/19, 0, 0)", "equivalent_wavevectors": 6, "frequency_cm-1": 15, "speed_km_per_s": 2.7, "lifetime_ps": 76, "percent_of_heat": 1.6}, {"branch": 3, "at": "q = (1/19, 1/19, 2/7)", "equivalent_wavevectors": 12, "frequency_cm-1": 44, "speed_km_per_s": 4.1, "lifetime_ps": 24, "percent_of_heat": 1.4}], "heat_capacity_weighted_anharmonic_linewidth_percent_of_frequency": 1.9, "cubic_forces_at_classical_thermal_displacements_percent_of_harmonic": 18, "four_phonon_percent_of_heat_carrying_phonons_scattering": 6, "tunnelling_percent_of_conductivity": 2}, "ground_state": {"method": "r²SCAN+rVV10", "program": "dft", "energy_above_hull_meV_per_atom": 13, "magnetic_order": "antiferromagnetic", "kind_of_order_is_decided_in_this_method": false}, "notes_on_the_results": {"notes": ["The forces are those of the antiferromagnetic state that was calculated, at 0 K. Its spins then have less symmetry than the crystal, so the fit averages the force constants over their domains, and misses the harmonic forces by 1.3%. Heat that the spins carry is left out, and so is their scattering of phonons. That scattering would lower the lattice's part, above all where the spins are disordered. In our test at 300 K, MnF₂, MnO and MnTe, and NiO and Fe₂O₃ with a U, came out at 0.7 to 1.4 times their measured conductivities, but Cr₂O₃ at 3.4 times.", "The conductivity would be 7% higher without four-phonon scattering, and 5% lower in the relaxation-time approximation.", "Our own correction for the longest sound waves, which phono3py's mesh samples poorly, gives 8% of the conductivity.", "By the fitted force constants, the lowest optical mode at Γ is 84 cm⁻¹, moving the atoms mostly perpendicular to c, with 85% of its kinetic energy on Gd and 15% on Cl; and the lowest mode of the waves that double the cell, at A, is 14 cm⁻¹, moving the atoms mostly perpendicular to c, with 82% of its kinetic energy on Gd and 16% on Cl. Under 40 cm⁻¹ the fit can be off by tens of cm⁻¹, and can hide a weak instability. A mode can be low because its atoms are heavy, so these shares needn't show which atom is held most loosely.", "A separate calculation of its harmonic spectrum, by frozen waves, found no imaginary mode at its own wavevectors.", "The remaining notes are on the crystal's structure and ground state.", "The magnetic order is undecided, since the lowest states are too close to rank with confidence.", "The gap depends on the order: in r²SCAN+rVV10 and on the same k-points, another state, with a net moment of 14.0 μB per formula unit, has a gap that is 0.40 eV narrower.", "At its size, the gap in r²SCAN+rVV10 is typically 20 to 40% too narrow, by our tests, and can be under half the real one."]}, "run_times": {"this_property": ["Drawing of randomly displaced supercells: 2 s on 4 vCPUs (AMD EPYC).", "r²SCAN+rVV10 single point, 72 runs (spin-polarised): from 20 s (30 atoms, 10 k-points) to 97 s (50 atoms, 24 k-points) on 16 vCPUs, summing to 44 min.", "PBEsol single point, 2 runs (10 atoms, spin-polarised): 11 s (36 k-points) and 29 s (192 k-points) on 4 vCPUs (AMD EPYC).", "PBEsol relaxation, 2 runs (10 atoms, spin-polarised): 11 s (168 k-points, 2 steps) and 16 s (96 k-points, 9 steps) on 16 vCPUs (AMD EPYC).", "PBEsol single point with band energies, 3 runs (10 atoms, 168 k-points, spin-polarised): from 12 s (bands at 44 k-points) to 16 s (bands at 180 k-points) on 16 vCPUs, summing to 41 s.", "PBEsol DFPT permittivity and Born charges with their ground state (10 atoms, 168 k-points, further k-points of its own for the field's response, spin-polarised): 1.7 min on 16 vCPUs (AMD EPYC).", "phono3py and FourPhonon, phonon Boltzmann transport with three-phonon scattering and randomly sampled four-phonon processes, after a fit of force constants to given forces (5 atoms, 2,527 three-phonon q-points): 3.3 min on 16 vCPUs (AMD EPYC).", "Together these used 13 vCPU-hours."]}}